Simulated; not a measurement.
{"formula": "AlSnO3", "space_group": "P-31m", "property": "lattice thermal conductivity", "of": {"temperature_K": 600}, "method": {"name": "the phonons' Boltzmann equation with three-phonon, four-phonon and isotope scattering, and wave-like tunnelling between branches, on forces from r²SCAN", "program": "The DFT code, phono3py 4.13 and FourPhonon 1.3, with our own scripts for the force constants", "known_error": "In our test of r²SCAN near 300 K on 44 crystals that are bonded in three dimensions, it lay typically 13% above single crystals' measured values and 50% above polycrystals', and one in ten was off by a factor of 2."}, "notes": ["The crystal is taken as perfectly ordered, and any mixing of its elements on one kind of site, as in a solid solution, would usually lower the conductivity, and greatly if their masses differ widely.", "The conductivity is a mean over directions, for the perfect lattice as it is at 0 K, whether or not that survives to this temperature.", "The force constants were fitted to the forces in 96 randomly displaced supercells, with Born charges found by perturbation theory with r²SCAN.", "The strongest bonds set the cubic forces' share, which says little of a loosely held atom.", "The carriers' medians are weighted by the heat that each mode carries, and that of the free path needn't be the product of the other two. These medians follow whichever modes still carry the heat, so more scattering can raise them.", "Branches are counted from the lowest at each wavevector.", "The phonons' mesh has 847 wavevectors, and a listed mode's share of the heat is that of all its equivalent wavevectors together. The modes nearest Γ also stand for the longer waves that the mesh misses, so their shares, and those of the lowest frequencies, depend on the mesh.", "Tunnelling between branches is in the conductivity, and is left out of the shares of the heat and of the medians.", "Wavevectors q are in the reciprocal axes of the conventional cell.", "The values leave out spin–orbit coupling.", "The remaining notes are on the crystal's structure and ground state.", "The gap in r²SCAN is typically 20 to 30% too narrow, by our tests."], "caution": "Some of these results are doubtful; see the notes after them.", "values": {"conductivity_W_per_m_K": 9.5, "conductivity_by_axis_W_per_m_K": {"a": 11, "b": 11, "c": 7.0}, "isotopically_pure_conductivity_W_per_m_K": 9.6, "conductivity_in_100_nm_grains_W_per_m_K": 5.4, "conductivity_by_axis_within_one_100_nm_grain_W_per_m_K": {"a": 6.6, "b": 6.6, "c": 3.1}, "frequency_below_which_heat_is_carried_in_100_nm_grains_cm-1": {"50%": 84, "90%": 330}, "percent_of_heat_by_the_lowest_three_branches_in_100_nm_grains": 74, "lattice_thermal_diffusivity_mm2_per_s": 3.5, "isochoric_heat_capacity_MJ_per_m3_K": 2.71, "heat_carriers": {"median_free_path_nm": 72, "median_speed_km_per_s": 3.7, "median_lifetime_ps": 16, "percent_of_heat_capacity_that_carries_half_the_heat": 0.6}, "frequency_below_which_heat_is_carried_cm-1": {"50%": 58, "90%": 222}, "percent_of_heat_by_frequency_cm-1": {"0 to 50": 37, "50 to 100": 44, "100 to 150": 6, "150 to 200": 3, "200 to 250": 2, "250 to 300": 2, "300 to 350": 2, "over 350": 5}, "percent_of_heat_by_branch": {"1": 31, "2": 30, "3": 24, "4": 1, "5": 1, "6": 2, "7 to 30": 11}, "modes_that_carry_the_most_heat": [{"branch": 1, "at": "q = (1/11, 0, 1/7)", "equivalent_wavevectors": 12, "frequency_cm-1": 34, "speed_km_per_s": 4.1, "lifetime_ps": 48, "percent_of_heat": 6.0}, {"branch": 2, "at": "q = (1/11, 0, 1/7)", "equivalent_wavevectors": 12, "frequency_cm-1": 40, "speed_km_per_s": 3.9, "lifetime_ps": 52, "percent_of_heat": 5.8}, {"branch": 3, "at": "q = (1/11, 0, 0)", "equivalent_wavevectors": 6, "frequency_cm-1": 51, "speed_km_per_s": 7.0, "lifetime_ps": 29, "percent_of_heat": 5.6}, {"branch": 3, "at": "q = (1/11, 0, 1/7)", "equivalent_wavevectors": 12, "frequency_cm-1": 59, "speed_km_per_s": 5.8, "lifetime_ps": 22, "percent_of_heat": 5.3}, {"branch": 2, "at": "q = (1/11, 0, 0)", "equivalent_wavevectors": 6, "frequency_cm-1": 30, "speed_km_per_s": 4.3, "lifetime_ps": 58, "percent_of_heat": 4.2}, {"branch": 3, "at": "q = (0, 0, 1/7)", "equivalent_wavevectors": 2, "frequency_cm-1": 45, "speed_km_per_s": 5.9, "lifetime_ps": 61, "percent_of_heat": 3.2}, {"branch": 1, "at": "q = (1/11, 0, 0)", "equivalent_wavevectors": 6, "frequency_cm-1": 16, "speed_km_per_s": 2.4, "lifetime_ps": 140, "percent_of_heat": 3.1}, {"branch": 2, "at": "q = (1/11, 0, 2/7)", "equivalent_wavevectors": 12, "frequency_cm-1": 55, "speed_km_per_s": 4.9, "lifetime_ps": 22, "percent_of_heat": 3.1}], "heat_capacity_weighted_anharmonic_linewidth_percent_of_frequency": 2.4, "cubic_forces_at_classical_thermal_displacements_percent_of_harmonic": 20, "four_phonon_percent_of_heat_carrying_phonons_scattering": 6, "tunnelling_percent_of_conductivity": 4}, "structure": {"cell": {"a": 4.969, "c": 6.459}, "sites": [["Al", "2c", "1/3", "2/3", 0], ["Sn", "2e", 0, 0, 0.2839], ["O", "6k", 0.3636, 0, 0.161]], "relaxed_in": "r²SCAN", "starting_structure": "a calculated one from the Alexandria database"}, "ground_state": {"method": "r²SCAN", "program": "dft", "energy_above_hull_meV_per_atom": 122, "magnetic_order": "none"}, "notes_on_the_results": {"notes": ["The conductivity would be 6% higher without four-phonon scattering, and 1% lower in the relaxation-time approximation.", "Our own correction for the longest sound waves, which phono3py's mesh samples poorly, gives 15% of the conductivity.", "The grains' walls are taken to scatter every phonon. The conductivity in grains includes 0.34 W/(m K) of tunnelling, which was calculated again with the walls' scattering added to the modes' widths. The values by axis within one grain include tunnelling.", "Tunnelling isn't calculated again for the mean values without four-phonon scattering and with one isotope of each element, but is held at 0.38 W/(m K).", "By the fitted force constants, the lowest optical mode at Γ is 144 cm⁻¹, moving the atoms mostly perpendicular to c, with 85% of its kinetic energy on Sn and 15% on O; and the lowest mode of the waves that double the cell, at A, is 36 cm⁻¹, moving the atoms mostly perpendicular to c, with 59% of its kinetic energy on Sn, 27% on O and 15% on Al. Under 40 cm⁻¹ the fit can be off by tens of cm⁻¹, and can hide a weak instability. A mode can be low because its atoms are heavy, so these shares needn't show which atom is held most loosely.", "A separate calculation of its harmonic spectrum, by frozen waves, found no imaginary mode at its own wavevectors."]}, "run_times": {"this_property": ["Drawing of randomly displaced supercells: 1 s on 4 vCPUs (AMD EPYC).", "r²SCAN single point, 18 runs (50 atoms): from 4 s to 10 s (both of those: 2×2×2 k-mesh) on 16 vCPUs (AMD EPYC), summing to 2.4 min.", "r²SCAN single point, 82 runs: from 8 s (30 atoms, 9 k-points) to 24 s (40 atoms, 12 k-points) on 4 vCPUs (AMD EPYC), summing to 20 min.", "r²SCAN DFPT permittivity and Born charges with their ground state (10 atoms, 150 k-points, further k-points of its own for the field's response): 15 s on 16 vCPUs (AMD EPYC).", "phono3py and FourPhonon, phonon Boltzmann transport with three-phonon scattering and randomly sampled four-phonon processes, after a fit of force constants to given forces (10 atoms, 847 three-phonon q-points): 3.8 min on 16 vCPUs (AMD EPYC).", "Together these used 3.1 vCPU-hours."]}}